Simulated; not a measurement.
{"formula": "SrCaN2", "space_group": "C2/m", "property": "band gap and magnetic moments under pressure", "method": {"name": "r²SCAN, from cells of slightly less and more volume with the shape and atoms relaxed, at 0 K", "program": "dft", "known_error": "In our tests of r²SCAN on nine mostly stiff crystals without moments, the gap's dE/d ln V was on average 1.0 eV from the measured one and its dE/dP 7 meV per GPa, though a soft crystal's error per GPa can be many times that, and those tests say nothing of a magnet's slopes."}, "notes": ["The remaining notes are on the crystal's structure and ground state.", "r²SCAN can choose the wrong magnetic order, or give one to a crystal that really has none."], "caution": "Some of these results are doubtful; see the notes after them.", "values": {"gap_slope_with_pressure_meV_per_GPa": 5.3, "gap_slope_with_log_volume_eV": -0.28, "least_direct_gap_slope_with_log_volume_eV": 0.4, "log_moment_slope_with_log_volume": 0.18, "hydrostatic_bulk_modulus_GPa": 53.3}, "structure": {"cell": {"a": 13.348, "b": 3.723, "c": 6.477, "beta": 99.13}, "sites": [["Sr", "4i", 0.1387, 0, 0.3964], ["Ca", "4i", 0.3334, 0, 0.1266], ["N", "4i", 0.2593, 0, 0.7623], ["N", "4i", 0.4736, 0, 0.4119]], "relaxed_in": "r²SCAN", "starting_structure": "a calculated one, made by putting other elements into a structure from the Materials Project or the Crystallography Open Database and relaxing it with the learned potential PET-OMat"}, "ground_state": {"method": "r²SCAN", "program": "dft", "energy_above_hull_meV_per_atom": 5, "band_gap_eV": 0.72, "magnetic_order": "antiferromagnetic"}, "notes_on_the_results": {"notes": ["With 2% less and more volume (steps of 0.02 in ln V), and the shape and atoms relaxed, in the same magnetic order, the pressure changes by +1.11 and −1.02 GPa, which is a bulk modulus of 53.3 GPa. Each 1% of volume changes a by 0.45%, b by 0.30% and c by 0.29%, and the angles too.", "The r²SCAN gap changes by +3 meV when squeezed and by −8 meV when stretched, so dE/d ln V is −0.28 eV and dE/dP is 5.3 meV per GPa. The two sides differ, so that slope is rough.", "The least direct gap changes by −10 meV when squeezed and by +6 meV when stretched, so its dE/d ln V is 0.40 eV and its dE/dP is −7.4 meV per GPa.", "The integral of the spin density's size, which is 0.22 μB per atom, changes by −0.39% when squeezed and by +0.31% when stretched, so d ln m/d ln V is 0.18.", "A slope of under 1 eV in the volume is within the method's error, so even its sign is unsure.", "The remaining notes are on the crystal's structure and ground state.", "Where a spin is spread over several atoms, as here, the gap in r²SCAN was typically about half of HSE06's in our tests."]}, "run_times": {"this_property": ["r²SCAN relaxation in a fixed cell, 9 runs (16 atoms, 150 k-points, spin-polarised): from 25 s (2 steps) to 54 s (5 steps) on 16 vCPUs (AMD EPYC), summing to 5.6 min.", "r²SCAN single point with band energies, 3 runs (16 atoms, 150 k-points, bands at 37 k-points, spin-polarised): 21 to 22 s each on 16 vCPUs (AMD EPYC), summing to 64 s.", "Together these used 1.8 vCPU-hours."]}}